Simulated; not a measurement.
{"formula": "Sr2Pt2Ge", "space_group": "C2/c", "property": "orbital make-up of the electronic states", "method": {"name": "r²SCAN, with Löwdin's projections of the states", "program": "our DFT code", "known_error": "In our tests on 61 crystals, our DFT code and VASP agreed within 0.05 eV on a centre and 1 point on a share nine times in ten, but another choice of orbitals often changes a share by 10 to 60% of itself, and typically moves a centre by 0.1 eV, or by 0.3 for an early metal's d and 0.7 for a metal's p."}, "notes": ["Our DFT code projects the states on free atoms' orbitals, made orthogonal by Löwdin's method, and our own script averages over energy, so counts and shares are approximate.", "A shell's centre is the mean energy of the middle 80% of its filled states, over all its element's atoms, and its marks are the means around their 10% and 90% points. Its count includes its share of the bonds, so a formally empty shell has one too.", "Energies are from the Fermi level, and states are counted down to −12 eV, or −17 for Ge 4s and Ge 4p. A shell may have gaps between its marks, so its centre is a mean and needn't be a level. Weight in a distant band can pull a mark far out, and the centre too.", "Densities of states are of both spins, and are converged to about 5%, except beside narrow peaks and in dips. Those at the Fermi level are averaged over about 0.1 eV, so beside a steep edge they take in its tail.", "The rest of the states lies in shells that aren't named, such as most elements' outer s, or in no orbital, as between the atoms. Most metals' empty p shells aren't projected on, so their neighbours' counts and shares take in part of that weight.", "The empty d shell of Sr is projected on for the shares, and not for the counts.", "The d shell of Sr is wide enough to take in part of the neighbours' states, so its weight at the Fermi level can be too high.", "These states are calculated without spin–orbit coupling, which would split Pt 5d."], "caution": "The crystal's structure or ground state is in some doubt; see the notes after the results.", "structure": {"cell": {"a": 9.858, "b": 5.913, "c": 8.208, "beta": 101.79}, "sites": [["Sr", "8f", 0.1524, 0.1281, 0.1519], ["Pt", "8f", 0.126, 0.3701, 0.5013], ["Ge", "4e", 0, 0.6046, 0.25]], "relaxed_in": "r²SCAN", "starting_structure": "a calculated one, made by putting other elements into a structure from the Materials Project or the Crystallography Open Database and relaxing it with the learned potential PET-OMat"}, "values": {"filled_shells": {"Pt 5d": {"electrons_per_atom": 9.2, "centre_eV": -3.37, "lower_mark_eV": -4.7, "upper_mark_eV": -2.0}, "Ge 4s": {"electrons_per_atom": 1.7, "centre_eV": -8.72, "lower_mark_eV": -10.0, "upper_mark_eV": -2.2}, "Ge 4p": {"electrons_per_atom": 3.3, "centre_eV": -3.15, "lower_mark_eV": -5.6, "upper_mark_eV": -0.6}}, "states_at_the_fermi_level_per_eV_per_atom": 0.46, "mean_states_per_eV_per_atom_in_ranges_from_the_fermi_level": {"−1.5 to 0 eV": 0.37, "−0.3 to 0 eV": 0.41, "0 to 0.3 eV": 0.41, "0 to 1.5 eV": 0.5}, "shares_at_the_fermi_level_percent": {"Sr 4d": 31, "Ge 4p": 29, "Pt 5d": 22, "Ge 4s": 1, "the rest": 17}, "states_at_the_fermi_level_per_eV_per_atom_of_its_element": {"Sr 4d": 0.36, "Pt 5d": 0.26, "Ge 4s": 0.03, "Ge 4p": 0.66}}, "ground_state": {"method": "r²SCAN", "program": "our DFT code", "energy_above_hull_meV_per_atom": 31, "magnetic_order": "none"}, "notes_on_the_results": {"notes": ["Within 1.5 eV of the Fermi level the density of states, per eV and atom and averaged over about 0.1 eV, is highest (0.74) at the upper end of that range. Within 1.5 eV of the Fermi level it is lowest (0.18) at −0.65 eV.", "The remaining notes are on the crystal's structure and ground state.", "Another structure of this formula, one built by analogy with a form of Ca₂Pd₂Ge, in space group Fdd2, lies 13 meV per atom below the crystal."]}, "run_times": {"this_property": ["Our DFT code, r²SCAN single point with density of states, 2 runs (10 atoms, 245 k-points, 1,352-point k-mesh for the density of states): 41 to 42 s each on 16 vCPUs (AMD EPYC).", "Of these, the runs added for the analysis of the shells (methods run: r²SCAN) used 11 vCPU-minutes.", "Of these, the runs added for the analysis of the Fermi level (methods run: r²SCAN) used 11 vCPU-minutes.", "A calculation may also rest on runs that weren't added for it."]}}